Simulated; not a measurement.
{"formula": "HgZnSe2", "space_group": "Pna2_1", "property": "point defect", "of": {"defect": "Li on Hg's site"}, "method": {"name": "HSE06 supercell at one k-point, with the atoms held where r²SCAN+rVV10 left them after a search in PBEsol, and corrected for its size", "program": "VASP 6.6.1, with our DFT code for the band gap and the permittivities, and pydefect 0.10.1 for the correction", "known_error": "Only two deep acceptors' levels were checked, which were 0.06 and 0.13 eV deeper than measured."}, "notes": ["Charges from +1 to −1 were calculated, in a supercell of 48 atoms whose images lie 9.9 Å apart. There, at one mean-value k-point, away from Γ, VASP relaxed ten defect structures with PBEsol, and then, with r²SCAN+rVV10, the best at each charge that the defect held. A relaxation stops, often at its first step in the second functional, once it is predicted to gain under 4 meV more in the first or 8 meV in the second, and that gain is counted. One that runs out of steps may have up to 50 meV left. The size correction (after Kumagai and Oba) uses a static permittivity of 13.9 to 15.2 by axis.", "Only the nearest neighbours are listed, so longer bonds may be left out.", "A shallow level's depth isn't the hybrid's own, since the model takes its mass and permittivity from the study in r²SCAN.", "The remaining notes are on the crystal's structure and ground state.", "Without spin–orbit coupling, a narrow gap in r²SCAN+rVV10 of a compound of Sb, Te, Hg or Tl can be too wide as well as too narrow."], "caution": "Some of these results are doubtful; see the notes after them.", "structure": {"cell": {"a": 7.162, "b": 8.323, "c": 6.83}, "sites": [["Hg", "4a", 0.0875, 0.1241, 0], ["Zn", "4a", 0.0788, 0.6255, 0.0027], ["Se", "4a", 0.0678, 0.6113, 0.6452], ["Se", "4a", 0.0963, 0.1387, 0.6113]], "relaxed_in": "r²SCAN+rVV10", "starting_structure": "a calculated one from the Alexandria database"}, "values": {"host_band_gap_eV": 1.07, "stable_charges": [0, -1], "transition_levels": [{"charges": "0/-1", "above_valence_band_eV": 0.05, "below_conduction_band_eV": 1.02, "kind": "shallow acceptor"}]}, "ground_state": {"method": "r²SCAN+rVV10", "program": "our DFT code", "energy_above_hull_meV_per_atom": 20, "magnetic_order": "none"}, "notes_on_the_results": {"notes": ["VASP then ran HSE06 on three of the defect's structures and on the perfect cell, with the atoms held. Those are the states that were stable in r²SCAN or might become so, and the hybrid hasn't tested any other charge. The valence-band top is the perfect cell's highest level, moved by r²SCAN's step from its k-point to the true top, and the gap of 1.1 eV is HSE06's by our DFT code. These values leave out spin–orbit coupling, which narrows the ground state's gap by 0.10 eV.", "As the Fermi level rises through the gap, the defect's charge goes from 0 to −1. (0/−1) is shallow: no deeper state of its hole was found, and a hydrogen-like model with a calculated band mass of 0.72 free-electron masses binds it by roughly 0.047 eV. No positive state was found to be stable in the gap (though the crossing (+1/−1) lies only 0.01 eV inside the valence band).", "Counting from the valence-band top, the study from r²SCAN+rVV10's energies, in the same gap, has (0/−1) shallow, about 0.047 eV from the valence-band top by a hydrogen-like model.", "At a charge of −1, it has 4 Se at 2.53 to 2.57 Å, where Hg had 4 Se at 2.66 Å.", "In HSE06 some of the charge is in a band at a charge of 0, so that state is left out.", "These further numbers aren't settled. A state at a charge of 0 isn't counted, since some of the charge is in a band. If it is counted, then by HSE06's own states, at +1, 0 and −1, (0/−1) lies 0.00 eV inside the valence band. The energy of so spread a hole depends on the cell. At its one k-point, the perfect crystal's highest filled level lies 0.24 eV below the valence-band top, and the hole gains up to 0.11 eV by exchange with itself.", "Another form of this crystal is 3 meV per atom lower, so this one may be unstable to a distortion that this supercell can't hold."]}, "run_times": {"this_property": ["Our DFT code, r²SCAN single point, 2 runs (16 atoms): 31 s (36 k-points) and 46 s (96 k-points) on 4 vCPUs (AMD EPYC).", "Our DFT code, r²SCAN single point with band energies (16 atoms, 72 k-points, bands at 93 k-points): 37 s on 16 vCPUs (AMD EPYC).", "Our DFT code, r²SCAN single point with band energies, 2 runs (16 atoms, bands at 4 k-points): 30 s (54 k-points) and 61 s (72 k-points) on 4 vCPUs (AMD EPYC).", "Our DFT code, HSE06 single point (16 atoms, 54 k-points): 2.6 min on 32 vCPUs (AMD EPYC).", "Our DFT code, r²SCAN DFPT Γ-point phonons, permittivity and Born charges with their ground state (16 atoms, 96 k-points, further k-points of its own for the field's response): 5.2 min on 16 vCPUs (AMD EPYC).", "pydefect, finite-size charge corrections, 11 runs: 2 to 3 s each on 4 vCPUs, summing to 23 s.", "Its runs, timed or not, include those on the perfect crystal, and the semilocal search for the defect's structures."]}}